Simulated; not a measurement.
{"formula": "K2Na(NH2)3", "space_group": "P4_2/m", "property": "lattice thermal conductivity", "of": {"temperature_K": 600}, "method": {"name": "the phonons' Boltzmann equation with three-phonon, four-phonon and isotope scattering, and wave-like tunnelling between branches, on forces from r²SCAN", "program": "The DFT code, phono3py 4.13 and FourPhonon 1.3, with our own scripts for the force constants", "known_error": "In our tests near 300 K, some in PBEsol, crystals that were too anharmonic for this method or had imaginary modes came out at 0.3 to 4 times the measured value."}, "notes": ["An element's sites are numbered in the order in which the structure lists them.", "Wavevectors q are in the reciprocal axes of the conventional cell.", "The remaining notes are on the crystal's structure and ground state.", "The gap in r²SCAN is typically 20 to 30% too narrow, by our tests."], "caution": "Some of these results are doubtful; see the notes after them.", "structure": {"cell": {"a": 6.995, "c": 12.298}, "sites": [["K", "2a", 0, 0, 0], ["K", "2f", 0.5, 0.5, 0.25], ["K", "4i", 0, 0.5, 0.152], ["Na", "4j", 0.3647, 0.3287, 0], ["N", "4j", 0.2749, 0.6599, 0], ["N", "8k", 0.1894, 0.7324, 0.3356], ["H", "8k", 0.0611, 0.668, 0.3521], ["H", "8k", 0.1512, 0.8344, 0.2802], ["H", "8k", 0.2501, 0.2927, 0.4351]], "relaxed_in": "r²SCAN", "starting_structure": "a measured one from the Crystallography Open Database"}, "values": {"conductivity_W_per_m_K": null}, "ground_state": {"method": "r²SCAN", "program": "dft", "energy_above_hull_meV_per_atom": 0, "magnetic_order": "none"}, "notes_on_the_results": {"notes": ["The conductivity isn't settled, since in displacements as large as thermal motion's at 600 K the cubic forces are 35.1% of the harmonic ones, and we trust force constants of the lattice at rest only up to 30%. The fitted force constants give no imaginary phonon.", "Its phonons' widths are on average 97.8% of their frequencies, counting none as over 100%, where we trust this perturbation theory only up to 8%. Without four-phonon scattering, whose calculated rates are unsure once they are so high, the mean width would be 11.4%. The solution itself came to 2.45 W/(m K), as a mean over directions. That and the figures below may be far off, and count as no values. In our tests, crystals that were too anharmonic mostly came out at 0.4 to 0.9 times their measured conductivities, but CuI at 4 times. The force constants were fitted to the forces in 36 randomly displaced supercells, with Born charges found by perturbation theory with r²SCAN.", "By direction, the solution came to 2.25 W/(m K) in the plane of a and b, and 2.86 along c.", "The heat capacity is 2.49 MJ/(m³ K). In displacements as large as classical thermal motion's, the cubic forces are 35% of the harmonic ones. The strongest bonds set that figure, which says little of a loosely held atom. Over all the modes, most of which carry little heat, the phonons' widths are on average 97.8% of their frequencies, and would be 11.4% without four-phonon scattering. Four-phonon collisions make 92% of the scattering of those that carry the heat.", "Half of the heat is carried by phonons below 34 cm⁻¹, and nine tenths below 70, in a spectrum that reaches 3451 and whose widest gap runs from 1568 to 3359. Half is carried by free paths of over 0.37 nm, in modes that hold 0.32% of the heat capacity. Half is carried by phonons that are faster than 2.3 km/s, and half by those that live longer than 0.14 ps. These medians follow whichever modes still carry the heat, so more scattering can raise them.", "By frequency, 59% of the heat is carried below 40 cm⁻¹, and from there, in steps of 20 cm⁻¹, the shares are 27, 6, 2 and 2%, with 4% above 120. By branch, counted from the lowest at each wavevector, the first 6 carry 23, 32, 22, 4, 7 and 2%, and the other 138 together 11%.", "These are the 8 modes with the largest shares of the heat on this mesh of 75 wavevectors, each with its number of equivalent wavevectors, its frequency, speed and lifetime, and their joint share: branch 3 at q = (0, 0, 1/3), ×2, 36 cm⁻¹, 3.8 km/s, 0.27 ps, 9.4%; branch 2 at q = (1/5, 0, 0), ×4, 23 cm⁻¹, 2.4 km/s, 0.32 ps, 8.8%; branch 3 at q = (1/5, 0, 0), ×4, 41 cm⁻¹, 4.1 km/s, 0.10 ps, 8.3%; branch 2 at q = (0, 0, 1/3), ×2, 22 cm⁻¹, 2.3 km/s, 0.61 ps, 7.9%; branch 1 at q = (0, 0, 1/3), ×2, 22 cm⁻¹, 2.3 km/s, 0.61 ps, 7.9%; branch 1 at q = (1/5, 0, 0), ×4, 22 cm⁻¹, 2.3 km/s, 0.28 ps, 7.0%; branch 2 at q = (1/5, 0, 1/3), ×8, 32 cm⁻¹, 2.2 km/s, 0.17 ps, 6.8%; branch 5 at q = (1/5, 0, 1/3), ×8, 55 cm⁻¹, 2.9 km/s, 0.07 ps, 5.1%. The modes nearest Γ also stand for the longer waves that the mesh misses, so their shares, and those of the lowest frequencies, depend on the mesh. The four-phonon rates are sampled at random, so the lifetime and share of a mode that is scattered mostly that way can be far off.", "It would be 11% higher without four-phonon scattering, the same with one isotope of each element, and the same by relaxation times. Tunnelling between modes gives 99% of it, or 2.4 W/(m K), which is left out of the shares of the heat above. In grains of 100 nm, whose walls scatter every phonon, it is 2.45 W/(m K), or 100% as much. That includes 2.4 W/(m K) of tunnelling, which was calculated again with the walls' scattering added to the modes' widths. Of the heat in those grains, tunnelling aside, half is carried below 34 cm⁻¹ and nine tenths below 70, and the lowest three branches carry 76%. With tunnelling, the conductivity within such a grain is 2.25 W/(m K) along a, 2.25 along b and 2.86 along c. Tunnelling isn't calculated again for the mean values without four-phonon scattering and with one isotope of each element, but is held at 2.4 W/(m K).", "By the fitted force constants, the lowest optical mode at Γ is 61 cm⁻¹, moving the atoms mostly perpendicular to c, with 53% of its kinetic energy on K (25% on K1 and 24% on K3), 22% on Na and 21% on N (12% on N1); and the lowest mode of the waves that double the cell, at M, is 30 cm⁻¹, moving the atoms mostly along c, with 78% of its kinetic energy on K (48% on K2 and 16% on K1) and 17% on N (11% on N2). Under 40 cm⁻¹ the fit can be off by tens of cm⁻¹, and can hide a weak instability. A mode can be low because its atoms are heavy, so these shares needn't show which atom is held most loosely.", "At 600 K its phonons are strongly damped. Heat then also shifts their frequencies, which is left out, and can change the value by a third or more. The widths and the four-phonon share may be too high, and the conductivity too low, since the crystal has stiff bonds, with phonons up to 3451 cm⁻¹, and where such bonds swing, as in a molecular ion, this method can overstate four-phonon scattering. Hydrogen's zero-point motion is large, and its effect on the force constants is left out. In our test, r²SCAN gave LiH 1.5 times its measured conductivity, and NaH 3 times a pressed pellet's.", "A separate calculation of its harmonic spectrum, by frozen waves, found no imaginary mode at its own wavevectors."]}, "run_times": {"this_property": ["Drawing of randomly displaced supercells: 5 s on 4 vCPUs (AMD EPYC).", "r²SCAN single point, 40 runs: from 8 s (144 atoms, 2 k-points) to 51 s (240 atoms, 6 k-points) on 16 vCPUs (AMD EPYC), summing to 11 min.", "r²SCAN DFPT permittivity and Born charges with their ground state (48 atoms, 36 k-points, further k-points of its own for the field's response): 27 s on 16 vCPUs (AMD EPYC).", "phono3py and FourPhonon, phonon Boltzmann transport with three-phonon scattering and randomly sampled four-phonon processes, after a fit of force constants to given forces (48 atoms, 75 three-phonon q-points): 7.5 min on 16 vCPUs (AMD EPYC).", "Together these used 5.0 vCPU-hours."]}}